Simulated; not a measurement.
{"formula": "Mn3Ta2O8", "space_group": "I4_1/a", "property": "relaxed structure and ground state", "method": {"name": "r²SCAN+D4", "program": "dft", "in_general": "The crystal is relaxed with density functional theory in a plane-wave PAW code, using r²SCAN+D4, with spin. That is r²SCAN, a meta-GGA functional, with the D4 correction for dispersion forces. DFT starts from a learned potential's guess (PET-MAD or PET-OMat) where that lies near the starting structure, and from the starting structure too where the guess goes far. A few collinear magnetic orders are tried wherever a moment survives, and the relaxation keeps the starting symmetry unless such an order lowers it. All this is at 0 K, for perfectly ordered crystals, without zero-point energy, spin–orbit coupling or a Hubbard U. D4 adds an attraction between pairs of atoms, whose strength goes by their elements, their numbers of neighbours and their estimated charges, and a term for triples. For many elements the pairs' strength can change abruptly with the number of neighbours, which put steps of up to 40 meV per atom in the energies of their measured crystals as we scaled the cells. Such steps turned up with Be, Na, Mg, K, Ca, Cr, Mn, Fe, Co, Ni, Rb, Sr, Tc, Ru, Pd, In, Sn, Cs, Ba, Eu, Re, Os, Tl and Pb, though seldom with some of them. Smaller ones, of up to about 7 meV per atom, also turned up with some of the other elements, most often Mo and W."}, "notes": ["The dispersion term of r²SCAN+D4 can change abruptly with an atom's number of neighbours. As we scaled measured crystals' cells, this put steps of up to 36 meV per atom in the energies of some with Mn. We didn't check this crystal or its elements' references for such a step. One could make its cell and energy wrong."], "values": {"volume_Å3_per_atom": 11.8, "density_g_per_cm3": 7.09, "formation_energy_eV_per_atom": -2.631, "band_gap_eV": 2.27, "least_direct_gap_eV": 2.28, "magnetic_order": "antiferromagnetic", "net_spin_moment_μB_per_formula_unit": 0.0, "largest_atomic_spin_moment_μB": 4.21}, "structure": {"origin_choice": 2, "cell": {"a": 11.205, "c": 9.777}, "sites": [["Mn", "4a", 0, 0.25, 0.125], ["Mn", "4b", 0, 0.25, 0.625], ["Mn", "16f", 0.1141, 0.043, 0.4086], ["Ta", "16f", 0.0751, 0.0545, 0.8698], ["O", "16f", 0.0377, 0.3962, 0.0208], ["O", "16f", 0.0493, 0.377, 0.4683], ["O", "16f", 0.0656, 0.4489, 0.7539], ["O", "16f", 0.1756, 0.4609, 0.2484]], "relaxed_in": "r²SCAN+D4", "starting_structure": "a measured one from the Crystallography Open Database", "before_relaxation": {"space_group": "I4_1/a", "origin_choice": 2, "cell": {"a": 11.213, "c": 9.772}, "sites": [["Mn", "4a", 0, 0.25, 0.125], ["Mn", "4b", 0, 0.25, 0.625], ["Mn", "16f", 0.1206, 0.0479, 0.4031], ["Ta", "16f", 0.0776, 0.0562, 0.8703], ["O", "16f", 0.0371, 0.3971, 0.0187], ["O", "16f", 0.0491, 0.379, 0.4598], ["O", "16f", 0.0589, 0.4478, 0.7507], ["O", "16f", 0.1828, 0.4632, 0.2421]]}}, "measured": ["Measured at 100 K: a = 11.213 Å and c = 9.772 Å (Rickert et al., Inorganic Chemistry, 2015; COD 4343261). The relaxed volume is 0.1% smaller. In the measured cell, the relaxed fractional coordinates put every atom within 0.11 Å of its measured place."], "notes_on_the_results": {"notes": ["Relaxed Mn₃Ta₂O₈: space group I4_1/a, 52 atoms in the primitive cell, 11.80 Å³ per atom, 7.09 g/cm³", "Neighbours: Mn1 has 4 O at 1.98 Å [MnO₄ tetrahedron, angles 105 to 118°]. Mn2 has 8 O (4 at 2.16 and 4 at 2.66 Å). Mn3 has 7 O at 1.98 to 2.81 Å. Ta has 6 O at 1.92 to 2.11 Å [TaO₆ octahedron, angles 75 to 106°]. O1 has 2 Mn at 1.98 and 2.61 Å and 2 Ta at 2.02 and 2.11 Å. O2 has 1 Ta at 1.94 Å and 3 Mn (1 at 2.12, 1 at 2.16 and 1 at 2.33 Å). O3 has 1 Ta at 1.94 Å and 3 Mn (1 at 1.98, 1 at 2.04 and 1 at 2.66 Å). O4 has 2 Ta at 1.92 and 2.01 Å (150° apart) and 2 Mn at 2.53 and 2.81 Å. The shortest Mn–Mn distance is 3.27 Å, Ta–Ta 3.29 Å and Mn–Ta 3.30 Å.", "Formation energy: −2.631 eV per atom, from antiferromagnetic δ-Mn (space group Im-3m, not its usual form), bcc Ta (space group Im-3m) and O₂ molecules.", "Magnetism: antiferromagnetic, with no net moment. Spins are opposed in all of the Mn3–Mn3 pairs at 3.27 Å and in all at 3.33 Å. The moments within atomic spheres, whose radii are about 0.4 of each atom's shortest bond and so grow with it, are Mn1 ±3.85, Mn2 ±4.21, Mn3 ±3.97, O1 ±0.05 μB.", "This is the lowest state found from 62 collinear starts. On the structure relaxed from parallel spins, rougher runs with fewer k-points give the states these energies in meV per Mn, by the share of pairs that are opposed: this order (all of Mn3–Mn3 at 3.31 Å, none of Mn1–Mn3 at 3.83 Å and all of Mn1–Mn2 at 4.89 Å), −35; all of Mn3–Mn3 at 3.31 Å, all of Mn1–Mn3 at 3.83 Å and none of Mn1–Mn2 at 4.89 Å, −34; 2/3 of Mn3–Mn3 at 3.31 Å, half of Mn1–Mn3 at 3.83 Å and all of Mn1–Mn2 at 4.89 Å, −33; parallel, 0. With each relaxed and with the full k-points, this state lies 37 meV per Mn below parallel spins. The list leaves out further states, from −33 up.", "Band gap (r²SCAN+D4): 2.27 eV, indirect, from the zone-boundary point k = (0.5, 0.5, 0.5) to Γ. The least direct gap is 2.28 eV, at Γ. Here k is in the reciprocal axes of the conventional cell."]}, "run_times": {"this_calculation": ["The learned potential PET-OMat, first guess at the structure, which DFT may not use (52 atoms): 11 s on 4 vCPUs (Intel Xeon).", "r²SCAN+D4 single point, 65 runs (spin-polarised): from 11 s to 1.8 min (both of those: 52 atoms, 16 k-points, light settings) on 16 vCPUs, summing to 27 min.", "r²SCAN+D4 relaxation, 4 runs (52 atoms, 3×3×3 k-mesh, spin-polarised): from 38 s (7 steps) to 99 s (8 steps) on 16 vCPUs, summing to 3.7 min.", "r²SCAN+D4 single point with band energies, 2 runs (52 atoms, 4×4×4 k-mesh, spin-polarised): 56 s (bands at 22 k-points) and 1.9 min (bands at 27 k-points) on 16 vCPUs.", "Together these used 8.9 vCPU-hours."]}}